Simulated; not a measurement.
{"title": "H₂O breaking the Ge–Ge dimer bond of (*Ge)₂(*GeBr)GeBr, on Ge(100)-(2×1), with one Br on each dimer atom", "sort": "cleavage of a dimer bond", "process": "chemical etching, by neutral molecules or atoms in a vacuum, with no ions, light or solvent", "equation": "(*Ge)₂(*GeBr)GeBr + H₂O(g) → (*Ge)₂GeBr(OH) + *GeHBr", "notation": "A star marks an atom that is bound to the rest of the solid, a dot a dangling bond, and (g) one molecule or atom in the gas.", "surface": "Ge(100)-(2×1), with one Br on each dimer atom. It was made from the H-ended face, with Br in place of each H.", "molecules": ["H₂O, water"], "series": [{"series": "A molecule breaks one of a surface atom's bonds (the proton's relay: none; the surface: Ge(100)-(2×1), with one Br on each dimer atom; the site: 1; the bond: to *GeBr (a dimer bond); the atom's end groups: Br; the atom's bonds to the solid: 3)", "what_changes": "the etchant", "here": "H₂O"}, {"series": "A molecule breaks one of a surface atom's bonds (the etchant: H₂O; the proton's relay: none; the atom's end groups: Br; the atom's bonds to the solid: 3; the kind of bond: one to the solid)", "what_changes": "the surface and its site", "here": "Ge(100)-(2×1), with one Br on each dimer atom; site 1; (*Ge)₂(*GeBr)GeBr; bond to *GeBr (a dimer bond)"}, {"series": "A molecule breaks one of a surface atom's bonds (the etchant: H₂O; the proton's relay: none; the surface: Ge(100)-(2×1), with one Br on each dimer atom; the site: 1; the atom's end groups at first: Br; the kind of bond: one to the solid; the earlier steps' gas: Br₂)", "what_changes": "the number of earlier steps on that atom", "here": "0, (*Ge)₂(*GeBr)GeBr, bond to *GeBr (a dimer bond)"}, {"series": "A molecule breaks one of a surface atom's bonds (the etchant: H₂O; the proton's relay: none; the surface: Ge(100)-(2×1), with one X on each dimer atom; the site: 1; the bond: to *GeX (a dimer bond); the atom's end groups: X; the atom's bonds to the solid: 3)", "what_changes": "the halogen X", "here": "Br"}], "method": {"slab": "The slab was cut from the bulk crystal, with 7 atomic layers and an H-capped back. The lowest 2 layers and their H are held. For this record DFT relaxed all but the 32 held atoms of the slab's 80 (Ge₅₆H₁₆Br₈), in a periodic cell of 11.31 by 11.31 Å at 90° (1.28 nm²) that is 27.5 Å high. The cell's sides and the held atoms' places were set beforehand, with our DFT code, another plane-wave PAW code.", "dft": "Plane-wave PAW DFT in VASP 6.6.1, with a cutoff of 500 eV, a 2×2 mesh of k-points shifted from Γ by 0.5 and 0.5 of a step, Gaussian smearing of 0.01 eV and a dipole correction. Each gas is one molecule in a box, at the same cutoff. The PAW datasets are VASP's Br_GW, Ge_GW, Ge_d, H_GW and O_GW_new, whose projectors are applied in real space on slabs. Of an element's two, the one with the d shell as valence is for its atoms in the bonds that the search named, those that leave, those bound to N, O or F before the step, and a gas's. Structures were converged on r²SCAN+rVV10's own forces, to 0.045 eV/Å unless a doubt says otherwise, by our optimiser, in which a learned potential only chooses the next point. A few later relaxations took BFGS steps instead. Each energy is then a single point from a fresh start, with its total moment held at a whole number. Where a closed shell on a slab had orbitals that polarise easily, or a narrow gap, a start with opposed moments was tried too, and a triplet if that won, if the gap was narrow or, in r²SCAN+rVV10, if one atom had filled and empty levels close together. A molecule with a small gap was tried at other total moments. Other methods began from r²SCAN+rVV10's moments, and on a slab kept an open shell's total. The lowest state is given, and that search can miss a lower one. The values in HSE06-D3(BJ), rev-vdW-DF2 and RPBE are such single points on r²SCAN+rVV10's structures, and not those methods' own minima or saddles. RPBE has no dispersion term, so can put a state that dispersion binds, as it does a large adsorbed molecule, far too high. Short launches in RPBE start each run, seed its spins, and print the charges of r²SCAN+rVV10's orbitals, which they then hold still. Their energies and forces, of which VASP can warn, aren't used. HSE06's exact exchange is on VASP's coarser grid (PRECFOCK = Fast), which by an estimate puts about 1% of such cases off by 0.02 to 0.05 eV, or over 10% of a small value.", "search": "Paths were searched with the potential PET-MAD (PET-MAD-S 1.6, learned from r²SCAN without spin), with D3(BJ) added. From 1 choice of reacting atoms it relaxed 127 poses with the bonds half made, tried to climb from 17 of them to saddles, and drove the bonds from 10 other starts, and found 24 paths, repeats included. 4 of the lowest paths were then tried in DFT. The record gives one that runs downhill from the gas if there is one, and otherwise the lowest, preferring those without side reactions. Each saddle has a negative curvature in DFT, and was followed down on both sides. A lower path, or another reaction altogether, may exist. Any barrier between the gas and the path's start wasn't searched for in DFT. Beside those counts, a second search from 31 new starts, with another learned potential, offered DFT two further paths. The path that is given came from it. The lowest product was also sought by a second search, from new starts. DFT also relaxed an adsorbed form that an earlier search had met on this surface, for this step or another. That gave the adsorbed complex.", "clusters": "A value “on a cluster” is the slab's in HSE06-D3(BJ), plus the named method's less HSE06-D3(BJ)'s on H14Br2Ge9O, which is cut from each structure around the reacting atoms, with H on its 12 cut bonds. A gas is its own cluster. Those runs are PySCF's, all-electron and scalar-relativistic (X2C), with density fitting and no counterpoise correction. The functionals are in x2c-TZVPPall with added diffuse functions, and the VV10 and rVV10 terms are evaluated on densities that were converged without them. Whatever the cluster leaves out, such as most of a molecule's binding by dispersion, stays the hybrid's. As a test of the cut, the change from r²SCAN+rVV10 to HSE06-D3(BJ) in the barrier differs by 0.03 eV between cluster and slab, or 2% of that value. In six steps of deposition, ωB97M-V's values on a cluster lay a mean 0.07 eV (6%) from its values on the whole slab in our DFT code, mostly binding more, and 0.19 eV (25%) for one adsorption.", "zero_point_terms": "They are harmonic, from the vibrations of 11 atoms at and around the reacting bonds, with all the others held. DFT's are from central differences of 0.03 Å, which soften the turning of an X–H, so that a free H₂'s or HF's reads up to about 200i cm⁻¹. "}, "known_errors": ["Where 17 saddles from the same search were set against experiments, mostly for small molecules on silicon and metals, r²SCAN+rVV10's energy from the gas was off by 0.38 eV on average (70% of their mean size), and too low in 16. Against seven measured activation energies of eliminations from silanes, halodisilanes and germanes in the gas, r²SCAN+rVV10 with zero-point terms was off by 0.18 eV on average (8%), and missed our mark on the changes between like reactions (0.28 eV off, or about 100% of their mean size). On those molecules ωB97M-V (7%) and CCSD(T) (5%) met our marks. The highest step of one atom's removal didn't predict the measured activation energies of eight whole etches of Si and SiO₂, and missed our mark. Three of those, all by halogens or their atoms, had a stage for which no path to a stable product was found, and the other five were off by 0.8 eV on average (about 80%). These checks, and any counts of repeated searches, are from calculations in our DFT code, another code. The quickest 26 of 28 steps that were searched afresh in both codes had the same sort of outcome, though in one a search found only a part of the path. Their r²SCAN+rVV10 barriers and other energies differed by a mean 0.018 eV (under 2%), and by at most 0.05 eV but for two reaction energies (0.13 and 0.28 eV), whose searches probably found different products. The other 2 weren't compared.", "In a random 44 steps with a whole barrier, a harder search from another seed moved that by a mean 0.04 eV (3%), and lowered no highest saddle by over 0.05 eV, but in two it found only a barrier 0.3 or 0.5 eV (5 or 48%) higher. Of eight with a partial or stray path, it lowered one by 1.05 eV (75% of those barriers' mean). Of 11 with no barrier, it gave a saddle in one. ", "Energies are electronic ones, extrapolated to no smearing, with no zero-point, thermal or entropy terms and no spin–orbit coupling. They hold for this slab and coverage, and the slab's size wasn't varied for this case."], "reacting_bonds": {"mechanism_searched": "The reacting Ge atom gains OH, and the Ge atom from which it parts gains H.", "site_and_mechanism": "directly", "bonds_to_form": ["Ge49–O81", "Ge52–H82"], "bonds_to_break": ["O81–H82", "Ge49–Ge52"]}, "outcome": "One saddle was found on the path.", "values": [{"quantity": "barrier", "definition": "The energy of the saddle less that of the adsorbed complex. The path itself starts 0.26 eV above the latter, and no barrier between those two was calculated.", "eV": {"r²SCAN+rVV10": 1.81, "HSE06-D3(BJ)": 1.89, "rev-vdW-DF2": 1.65, "RPBE": 2.04, "ωB97M-V on a cluster": 1.88}, "agreement": "The slab's 3 methods with dispersion span 0.24 eV, or 13% of r²SCAN+rVV10's value.", "zero_point_term_to_add_eV": {"r²SCAN+rVV10": -0.14}}, {"quantity": "saddle's energy from the gas", "definition": "The energy of the saddle less that of the reactants apart. It's negative where the saddle lies below the gas's level.", "eV": {"r²SCAN+rVV10": 1.29, "HSE06-D3(BJ)": 1.46, "rev-vdW-DF2": 1.18, "RPBE": 2.2, "ωB97M-V on a cluster": 1.42}, "agreement": "The slab's 3 methods with dispersion agree on the sign, and span 0.28 eV, or 22% of r²SCAN+rVV10's value. RPBE, without dispersion, has the same sign as r²SCAN+rVV10.", "zero_point_term_to_add_eV": {"r²SCAN+rVV10": -0.07}}, {"quantity": "reverse barrier", "definition": "The energy of the saddle less that of the path's end.", "eV": {"r²SCAN+rVV10": 0.27, "HSE06-D3(BJ)": 0.31, "rev-vdW-DF2": 0.21, "RPBE": 0.24, "ωB97M-V on a cluster": 0.43}, "agreement": "The slab's 3 methods with dispersion span 0.10 eV, or 37% of r²SCAN+rVV10's value.", "zero_point_term_to_add_eV": {"r²SCAN+rVV10": -0.06}}, {"quantity": "largest rise", "definition": "Each method's own largest rise from one state to a later one, between the reactants and the products, among the states that it calculated. In r²SCAN+rVV10 it's from the adsorbed complex to the saddle.", "eV": {"r²SCAN+rVV10": 1.81, "HSE06-D3(BJ)": 1.89, "rev-vdW-DF2": 1.65, "RPBE": 2.2, "ωB97M-V on a cluster": 1.88}, "agreement": "The slab's 3 methods with dispersion span 0.24 eV, or 13% of r²SCAN+rVV10's value.", "zero_point_term_to_add_eV": {"r²SCAN+rVV10": -0.14}}, {"quantity": "adsorption energy", "definition": "The energy of the adsorbed complex less that of the reactants apart. It's negative where the gas binds, before it reacts. Only places near the reacting sites were searched.", "eV": {"r²SCAN+rVV10": -0.51, "HSE06-D3(BJ)": -0.43, "rev-vdW-DF2": -0.47, "RPBE": 0.15, "ωB97M-V on a cluster": -0.46}, "agreement": "The slab's 3 methods with dispersion agree on the sign, and span 0.08 eV, or 16% of r²SCAN+rVV10's value. RPBE, without dispersion, has the opposite sign to r²SCAN+rVV10.", "zero_point_term_to_add_eV": {"r²SCAN+rVV10": 0.07}}, {"quantity": "reaction energy", "definition": "The energy of the path's end less that of the reactants apart. It's negative where the step releases energy. The product is the minimum in which this path ends, and may not be the lowest.", "eV": {"r²SCAN+rVV10": 1.02, "HSE06-D3(BJ)": 1.14, "rev-vdW-DF2": 0.97, "RPBE": 1.95, "ωB97M-V on a cluster": 1.0}, "agreement": "The slab's 3 methods with dispersion agree on the sign, and span 0.17 eV, or 17% of r²SCAN+rVV10's value. RPBE, without dispersion, has the same sign as r²SCAN+rVV10.", "zero_point_term_to_add_eV": {"r²SCAN+rVV10": -0.01}}, {"quantity": "reaction energy to the lowest product found", "definition": "The same equation's energy, to the lowest product found, which was built from another form of it by exchanging the places of unlike groups on one or two atoms, and relaxed by DFT. No path to that product was calculated. This case's series take this value. Its route or site: directly. In it Ge49 is bonded to O81, Br73, Ge41 and Ge42; Ge52 is bonded to H82, Br76, Ge44 and Ge45; O81 is bonded to H83 and Ge49; H82 is bonded to Ge52.", "eV": {"r²SCAN+rVV10": 0.11, "HSE06-D3(BJ)": 0.24, "rev-vdW-DF2": 0.2, "RPBE": 0.89}, "agreement": "The slab's 3 methods with dispersion agree on the sign, and span 0.13 eV, or 118% of r²SCAN+rVV10's value. RPBE, without dispersion, has the same sign as r²SCAN+rVV10."}], "rate_constants": {"about": "log₁₀ of rates in s⁻¹ over one saddle at one site, by harmonic transition-state theory. Each takes its method's energies, and r²SCAN+rVV10's quantum vibrations of the atoms that the zero-point terms cover, with those under 50 cm⁻¹ raised to that. The spread is that of the methods with dispersion. It isn't the whole error, since tunnelling, other paths, anharmonic motion and the other atoms' entropy are left out. None is given where a barrier is too low for the theory, or from a molecule that the method binds by under 3kT. They haven't been checked against measurements, and aren't rates of growth or etching.", "tables": [{"of": "From the gas over the saddle. It's for a free site and an ideal gas at 1 Torr, and holds while adsorbed molecules mostly desorb again. None is given where they would mostly fill the site.", "rates": [{"celsius": 25, "log10_per_second": {"r²SCAN+rVV10": -18.4, "HSE06-D3(BJ)": -21.2, "rev-vdW-DF2": -16.5, "RPBE": -33.7, "ωB97M-V on a cluster": -20.7}, "spread_in_decades": 4.7}, {"celsius": 250, "log10_per_second": {"r²SCAN+rVV10": -9.7, "HSE06-D3(BJ)": -11.3, "rev-vdW-DF2": -8.6, "RPBE": -18.4, "ωB97M-V on a cluster": -11.0}, "spread_in_decades": 2.7}, {"celsius": 600, "log10_per_second": {"r²SCAN+rVV10": -4.9, "HSE06-D3(BJ)": -5.9, "rev-vdW-DF2": -4.2, "RPBE": -10.1, "ωB97M-V on a cluster": -5.7}, "spread_in_decades": 1.7}]}, {"of": "From the adsorbed complex over the saddle. The molecule can desorb instead, so this doesn't rank gases by how readily they react.", "rates": [{"celsius": 25, "log10_per_second": {"r²SCAN+rVV10": -15.9, "HSE06-D3(BJ)": -17.3, "rev-vdW-DF2": -13.2, "RPBE": null, "ωB97M-V on a cluster": -17.2}, "spread_in_decades": 4.1}, {"celsius": 250, "log10_per_second": {"r²SCAN+rVV10": -3.9, "HSE06-D3(BJ)": -4.7, "rev-vdW-DF2": -2.4, "RPBE": null, "ωB97M-V on a cluster": -4.6}, "spread_in_decades": 2.3}, {"celsius": 600, "log10_per_second": {"r²SCAN+rVV10": 2.5, "HSE06-D3(BJ)": 2.0, "rev-vdW-DF2": 3.4, "RPBE": null, "ωB97M-V on a cluster": 2.1}, "spread_in_decades": 1.4}]}, {"of": "Backwards from the path's end over the saddle.", "rates": [{"celsius": 25, "log10_per_second": {"r²SCAN+rVV10": 8.9, "HSE06-D3(BJ)": 8.2, "rev-vdW-DF2": 9.9, "RPBE": 9.4, "ωB97M-V on a cluster": 6.3}, "spread_in_decades": 3.6}, {"celsius": 250, "log10_per_second": {"r²SCAN+rVV10": 10.5, "HSE06-D3(BJ)": 10.1, "rev-vdW-DF2": 11.1, "RPBE": 10.8, "ωB97M-V on a cluster": 9.0}, "spread_in_decades": 2.1}, {"celsius": 600, "log10_per_second": {"r²SCAN+rVV10": 11.4, "HSE06-D3(BJ)": 11.2, "rev-vdW-DF2": 11.7, "RPBE": 11.6, "ωB97M-V on a cluster": 10.5}, "spread_in_decades": 1.2}]}]}, "states": {"about": "All of these are r²SCAN+rVV10's, unless a key names another method. An atom's number is its place in the cell, and a bonded neighbour is any atom within about 1.3 times the sum of the covalent radii, which at a saddle can be a mere contact. Energies count from the surface before the step, with any arriving gas far away. An imaginary wavenumber is from DFT's curvature along a direction that the optimiser's model gave, so its size is roughly a lower limit. Stiff vibrations are the harmonic ones above 1300 cm⁻¹, of the atoms around the reacting bonds alone. A slab's gap and edges are those of the whole thin slab at its k-points, surface states and underside included, so they aren't the material's own. Those points omit Γ, so they can overstate even the slab's gap, and serve only to compare states. Where a molecule has no bound empty level, its LUMO is a state of its box. The dipole is the whole cell's, and is positive where its positive end is on top. Bader's charges are left out where their basins were doubtful, and on a slab with covalent bonds between like atoms, where their signs can mislead. Hirshfeld's are on another scale, and are usually several times smaller. ", "in_order": [{"state": "the surface before the step", "is": "a minimum", "lengths_Å": {"Ge49–Ge52": 2.52}, "bonded_neighbours_Å": {"Ge49": "Br73 2.30, Ge42 2.45, Ge41 2.45, Ge52 2.52", "Ge52": "Br76 2.30, Ge44 2.45, Ge45 2.45, Ge49 2.52"}, "hirshfeld_charges_e": {"Ge49": 0.09, "Ge52": 0.09}, "gap_eV": {"r²SCAN+rVV10": 1.26, "HSE06-D3(BJ)": 1.64}, "band_edges_from_the_vacuum_eV": {"r²SCAN+rVV10": {"highest_filled": -6.04, "lowest_empty": -4.78}, "HSE06-D3(BJ)": {"highest_filled": -6.29, "lowest_empty": -4.66}}, "dipole_e_Å": -0.91}, {"state": "the arriving gas", "is": "a molecule of H₂O", "lengths_Å": {"O81–H82": 0.96}, "stiff_vibrations_per_cm": [1629, 3778, 3882], "bonded_neighbours_Å": {"O81": "H82 0.96, H83 0.96", "H82": "O81 0.96"}, "hirshfeld_charges_e": {"O81": -0.31, "H82": 0.15}, "homo_lumo_gap_eV": {"r²SCAN+rVV10": 7.19, "HSE06-D3(BJ)": 7.95}}, {"state": "the adsorbed complex", "is": "a minimum off the path, the lowest that was found with the gas whole, which may lie at another site", "energy_eV": -0.51, "lengths_Å": {"O81–H82": 0.97, "H82–Br78": 2.44, "H83–Br80": 2.45}, "stiff_vibrations_per_cm": [1633, 3592, 3654], "bonded_neighbours_Å": {"Br78": "Ge54 2.33", "Br80": "Ge56 2.33", "O81": "H82 0.97, H83 0.97", "H82": "O81 0.97", "H83": "O81 0.97"}, "hirshfeld_charges_e": {"Br78": -0.07, "Br80": -0.07, "O81": -0.26, "H82": 0.1, "H83": 0.1}, "gap_eV": {"r²SCAN+rVV10": 1.29, "HSE06-D3(BJ)": 1.66}, "dipole_e_Å": -0.8}, {"state": "the path's start", "is": "a minimum", "energy_eV": -0.25, "lengths_Å": {"Ge49–O81": 3.0, "Ge52–H82": 3.06, "O81–H82": 0.97, "Ge49–Ge52": 2.53}}, {"state": "the saddle", "is": "a saddle", "energy_eV": 1.29, "lengths_Å": {"Ge49–O81": 1.88, "Ge52–H82": 1.75, "O81–H82": 1.24, "Ge49–Ge52": 3.68}, "angles_deg": {"H82–O81–Ge49": 103, "Ge52–Ge49–O81": 54, "O81–H82–Ge52": 168, "Ge49–Ge52–H82": 36}, "imaginary_wavenumber_per_cm": 713, "stiff_vibrations_per_cm": [3472], "bonded_neighbours_Å": {"Ge49": "O81 1.88, Br73 2.30, Ge42 2.44, Ge41 2.47", "Ge52": "H82 1.75, Br76 2.33, Ge44 2.42, Ge45 2.44", "O81": "H83 0.98, H82 1.24, Ge49 1.88", "H82": "O81 1.24, Ge52 1.75"}, "hirshfeld_charges_e": {"Ge49": 0.23, "Ge52": 0.05, "O81": -0.2, "H82": 0.03}, "gap_eV": {"r²SCAN+rVV10": 1.28, "HSE06-D3(BJ)": 1.64}, "dipole_e_Å": -0.81}, {"state": "the path's end", "is": "a minimum", "energy_eV": 1.02, "lengths_Å": {"Ge49–O81": 1.78, "Ge52–H82": 1.52, "O81–H82": 1.97, "Ge49–Ge52": 3.9}, "stiff_vibrations_per_cm": [2177, 3591], "bonded_neighbours_Å": {"Ge49": "O81 1.78, Br73 2.35, Ge42 2.45, Ge41 2.49", "Ge52": "H82 1.52, Br76 2.30, Ge45 2.41, Ge44 2.41", "O81": "H83 0.97, Ge49 1.78", "H82": "Ge52 1.52"}, "hirshfeld_charges_e": {"Ge49": 0.25, "Ge52": 0.12, "O81": -0.28, "H82": -0.05}, "gap_eV": {"r²SCAN+rVV10": 1.3, "HSE06-D3(BJ)": 1.67}, "dipole_e_Å": -0.89}]}, "structures": {"about": "Positions in Å of the reacting groups and the atoms that hold them, with the vacuum along +z. The minima and saddles are r²SCAN+rVV10's. The slab is periodic in its plane, so two bonded atoms may be printed a cell apart.", "the path's start": "Ge41 4.31 4.17 14.08; Ge42 7.13 7.01 14.02; Ge44 7.01 1.49 14.08; Ge45 9.85 4.32 14.01; Ge49 6.19 5.16 15.34; Ge52 8.00 3.38 15.30; Br73 5.64 6.06 17.39; Br76 8.83 2.78 17.39; O81 5.65 2.85 17.16; H82 6.36 2.52 17.74; H83 4.91 3.06 17.75", "the saddle": "Ge41 4.24 4.22 13.96; Ge42 7.23 7.00 14.00; Ge44 7.03 1.51 13.96; Ge45 9.82 4.20 13.98; Ge49 5.66 5.70 15.34; Ge52 8.21 3.05 15.40; Br73 4.82 7.41 16.61; Br76 9.28 1.46 16.73; O81 6.26 4.76 16.86; H82 7.11 3.99 16.39; H83 5.51 4.26 17.26", "the path's end": "Ge41 4.21 4.28 14.02; Ge42 7.21 6.93 14.06; Ge44 6.99 1.51 13.99; Ge45 9.92 4.25 13.91; Ge49 5.62 5.72 15.48; Ge52 8.39 2.99 15.28; Br73 5.15 7.74 16.58; Br76 9.41 1.51 16.73; O81 6.01 4.75 16.93; H82 7.65 3.95 16.19; H83 5.21 4.32 17.27"}, "run_times": ["search for the step's paths with the learned potential PET-MAD and D3(BJ) (83 atoms): 2,764 s on 16 vCPUs (AMD EPYC).", "starts for a second search with the learned potential PET-MAD and D3(BJ) (83 atoms): 251 s on 8 vCPUs (AMD EPYC).", "searches for saddles and their ends with a learned potential, and not DFT (83 atoms): 35 s on one shared H100.", "single points on a second search's paths with the learned potential PET-MAD and D3(BJ) (83 atoms): 64 s on 4 vCPUs (AMD EPYC).", "search for the lowest product with the learned potential PET-MAD and D3(BJ) (83 atoms): 240 s on 16 vCPUs (AMD EPYC).", "first guesses at the step's saddles with the learned potential PET-MAD and D3(BJ) (83 atoms): 354 s on 16 vCPUs (AMD EPYC).", "relaxations with a learned potential, and not DFT (83 atoms): 33 s on one shared H100.", "checks of the proposed structures with the learned potential PET-MAD and D3(BJ) (83 atoms): 12 s on 8 vCPUs (AMD EPYC).", "single points of a molecule or a capped cluster in HSE06-D3(BJ), ωB97M-V, r²SCAN+rVV10, in a triple-zeta basis, in PySCF, 4 runs (23 to 26 atoms): 268 to 438 s each on 32 vCPUs (AMD EPYC, Intel Xeon).", "single points of a molecule or a capped cluster in HSE06-D3(BJ), ωB97M-V, r²SCAN+rVV10, in a triple-zeta basis, in PySCF (3 atoms): 12 s on 8 vCPUs (AMD EPYC)."]}